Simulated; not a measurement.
{"property": "capture of carriers at a defect's level", "host": "3C-SiC", "formula": "SiC", "space_group": "F-43m", "defect": "W on a site of Si", "symbol": "W_Si", "level": "(+1/0)", "series": ["Capture at the levels of W_Si in 3C-SiC", "Capture at the (+1/0) level of W_Si in 3C-SiC, alone and with a neighbouring defect", "Capture at the (+1/0) level of defects on a site of Si in 3C-SiC", "Capture at the (+1/0) level of W on a group-IV site, in several hosts"], "method": "Every value is calculated by DFT, and not measured, in our plane-wave PAW DFT code. Each is under its method's name: the screened hybrid HSE06; DD-r²SCAN, which is r²SCAN with a share of 1/ε∞ = 0.153 of unscreened exact exchange; the middle-range hybrid HISS; or plain r²SCAN, whose gap is too narrow. The cell has 216 sites, on r²SCAN's lattice, with a shifted 2×2×2 k-mesh and smooth cutoffs centred on 390 eV (HSE06, DD-r²SCAN, HISS and r²SCAN). Each charge's start came from a search of many sites, shapes and spins in r²SCAN and HSE06. HSE06 relaxed those starts. To find two states that a downhill path joins, one charge's structure is then given the other charge and relaxed. Each method relaxed both states at those spins, and followed each along the line through the minima, with closed shells kept unpolarised. Lower electronic states were searched for at both minima's structures, and not at the other points. The points take a looser SCF tolerance than the default, which moved a test's energy by under 0.2 meV. Where the carrier leaves its orbital on the defect, the difference of the two curves is extended as a straight line. Levels have Kumagai and Oba's correction (Phys. Rev. B 89, 195205), and count from that method's own band edges. The ions beyond the cell are added, as a second vibration that a point charge displaces, to the relaxation energies, Huang–Rhys factors, light, barriers and cross-sections. Cross-sections follow Alkauskas, Yan and Van de Walle (Phys. Rev. B 90, 075202), on each method's anharmonic curves. All take HSE06's electron–phonon coupling with the bands within 26 meV of the edge, uncorrected for the cell's charge, and a point charge's Sommerfeld factor at HSE06's harmonic mean mass. That analysis is by our own code. There is no spin–orbit coupling, dispersion term, vibrational entropy or narrowing of the gap by vibrations.", "lab_check": {"result": "This kind missed most of the marks that were set before it was compared with measurements. Only its levels passed. The figures are HSE06's, mostly for Si, Ge and GaN, and no gate oxide or silicon nitride was checked.", "levels": "Passed in HSE06 and DD-r²SCAN, and missed in the other two. 55 of 57 were found, and missed by 0.13 eV on average (10% of the gap), and by up to 0.67. DD-r²SCAN's missed by 0.13, HISS's by 0.18 and r²SCAN's by 0.28. Differences within a host missed by 0.14 eV, which is 90% of their mean size, though those over 0.2 eV had the right sign in 93% of pairs. The only three in oxides (Ga₂O₃ and ZnO) were all about 0.4 eV too shallow (34 to 71% of their depth). HSE06's gaps of GaN and AlN are 8% too narrow, and the other hybrids' 5 to 16% too wide. Oxides' gaps may be further off.", "relaxation_energies": "Missed. 20 were too large by 0.17 eV on average (53% of the measured mean), as an offset and not a factor, and the other hybrids' were larger still. In GaN about 0.07 eV of that comes from how the measured ones are defined. Changes within a host were good to 28%, and those over 0.1 eV had the right sign in 96% of pairs. Ten phonon energies were 37% too low, largely as they leave out the ions beyond the cell.", "light": "Missed. All 16 energies were too low, by 0.45 eV on average (17%; DD-r²SCAN's missed by 12% and HISS's by 11%) and by up to 1.3 in ZnO, though changes over 0.2 eV within a host all had the right sign. Ten widths in GaN were within 11% on average, but their order was unreliable.", "cross_sections": "Missed badly. 30 of 44 got a value. The 16 that release under three times their relaxation energy were off by a median factor of 10, and by up to 10⁵. The other 14 were off by a median factor of about 6,000, and by up to 10¹⁰ or more, nearly all too low, as were all 7 at attractive centres.", "barriers": "Missed. The cross-sections' own had a value for only 11, which missed by 0.02 eV on average, or as much as their size. Of the 16 classical barriers on the curves, 8 were under 0.1 eV, and the rest were 0.12 to 2.3 eV. So a high barrier or a small cross-section here doesn't show that the real capture is slow."}, "known_error": "A random sample, of 69 levels of 25 defects, was repeated in HSE06 in a cell about twice as large, at one k-point. In gaps over 2 eV the levels moved by 0.3% of the gap on average, the relaxation energies by 1.5% of their mean and the barriers by 5% of theirs. In narrower gaps those were 1.3%, 7% and 27%, the last mostly in a few cases. Cross-sections typically moved under twofold, but at worst by over 10⁵ (in Ge). By the later, fuller set of those repeats, about one in nine distances between the minima, and one in seven Huang–Rhys factors, moved by 10% or more. Searching 26 crossings in all coordinates changed their barriers by about 20% of their mean, and lowered 5 by over 0.1 eV. In a small cell, VASP's HSE06 repeated 172 sums of the two relaxation energies to 0.3% of their mean in the wider gaps, and to 0.5% in the narrower. In one more it ended in another electronic state, and was 55% higher. A barrier that rests on an extended curve is rough. Searching 47 defects again, with three times the random moves, found a state that was over 0.1 eV lower at 5 of their 154 stable charges (3%), all in oxides.", "definitions": "Q is the mass-weighted distance along the straight line from the higher charge's minimum (x = 0) to the lower's (x = 1). A charge's relaxation energy is its energy at the other's structure above its own minimum. Its phonon energy is from the cell's curvature along Q about that minimum, and its Huang–Rhys factor counts the phonons in its relaxation. A barrier on the curves is the least classical energy at which the two states meet, with the carrier at its band's edge. Tunnelling or a crossing off the line can make a real activation energy far lower, and a repulsive centre's field adds to it. Marcus's is (released − λ)²/4λ, for the mean relaxation energy λ, where the two are within twofold. A capture is inverted if it releases more than the final charge's relaxation energy. Light's energies are vertical ones, between the level and that band's edge. They're given where they lie in the gap and both charges keep the carrier on the defect, and don't show that it glows. A width is at half height, for a Gaussian. It takes one vibration along the line for all those in the cell, and so is narrower than they would give wherever soft and stiff ones both take part. A cross-section is for direct capture by many phonons alone, into one final structure, and is the coefficient over √(3kT/m), with the density-of-states mass. It leaves out capture through excited or hydrogen-like states, other vibrations, Auger capture and light, so a real one can be far larger. The carrier is taken to be in its band, though many oxides trap holes by themselves. A host's atom between the sites, with an empty site beside it, has sometimes just swung aside by about 1 Å, with its bonds whole. A small v is a vacancy.", "band_gap_eV": {"HSE06": 2.23, "DD-r²SCAN": 2.6, "HISS": 2.75, "r²SCAN": 1.72}, "level_above_valence_band_eV": {"HSE06": 1.76, "DD-r²SCAN": 1.82, "HISS": 1.97, "r²SCAN": 1.38}, "distance_between_the_minima_u½Å": {"HSE06": 0.58, "DD-r²SCAN": 0.58, "HISS": 0.6, "r²SCAN": 0.55}, "longest_move_of_an_atom_Å": {"HSE06": 0.05, "DD-r²SCAN": 0.05, "HISS": 0.05, "r²SCAN": 0.05}, "part_of_each_relaxation_energy_from_ions_beyond_the_cell_eV": 0.08, "states": [{"charge": 1, "net_spin_μB": 1, "structure_in_HSE06": "One W lies on a 4-fold site of Si, with 4 C at 1.99 Å.", "relaxation_energy_eV": {"HSE06": 0.31, "DD-r²SCAN": 0.32, "HISS": 0.35, "r²SCAN": 0.29}, "phonon_energy_meV": {"HSE06": 77, "DD-r²SCAN": 78, "HISS": 80, "r²SCAN": 76}, "Huang_Rhys_factor": {"HSE06": 3.7, "DD-r²SCAN": 3.8, "HISS": 4.1, "r²SCAN": 3.4}}, {"charge": 0, "net_spin_μB": 2, "structure_in_HSE06": "One W lies on a 4-fold site of Si, with 4 C at 2.03 Å.", "relaxation_energy_eV": {"HSE06": 0.3, "DD-r²SCAN": 0.32, "HISS": 0.35, "r²SCAN": 0.27}, "phonon_energy_meV": {"HSE06": 75, "DD-r²SCAN": 77, "HISS": 78, "r²SCAN": 74}, "Huang_Rhys_factor": {"HSE06": 3.6, "DD-r²SCAN": 3.7, "HISS": 4.1, "r²SCAN": 3.3}}], "electron_capture": {"reaction": "W_Si(+1) + e⁻ → W_Si(0)", "centre": "attractive", "energy_released_eV": {"HSE06": 0.46, "DD-r²SCAN": 0.78, "HISS": 0.78, "r²SCAN": 0.34}, "barrier_rests_on_an_extended_curve_in": "r²SCAN", "barrier_on_the_curves_eV": {"HSE06": 0.02, "r²SCAN": 0.0}, "Marcus's_barrier_eV": {"HSE06": 0.02, "DD-r²SCAN": 0.17, "HISS": 0.13, "r²SCAN": 0.0}, "emitted_light_eV": {"HSE06": 0.16, "DD-r²SCAN": 0.47, "HISS": 0.44, "r²SCAN": 0.07}, "absorbed_light_that_frees_the_carrier_eV": {"HSE06": 0.78, "DD-r²SCAN": 1.11, "HISS": 1.14, "r²SCAN": 0.63}, "doubts_on_the_cross_section": "The coupling along the line is very weak, as it is where symmetry forbids it, so other vibrations, or a band just past the edge, may carry the capture. An attractive centre often captures much faster through its hydrogen-like states.", "direct_multiphonon_cross_section_at_300_K_cm²": {"HSE06": 3e-19, "DD-r²SCAN": 4.3e-20, "HISS": 6.5e-20, "r²SCAN": 3.5e-19}, "its_range_among_the_hybrids_in_decades": 0.8, "in_HSE06": {"coupling_eV_per_u½Å": 0.0002, "coupling_taken_at": "W_Si(0)", "Sommerfeld_factor_at_300_K": 8.8, "coefficient_at_300_K_cm³_per_s": 6.2e-12, "cross_section_cm²": {"150 K": 5.9e-19, "450 K": 2.1e-19}, "its_activation_energy_near_300_K_eV": -0.02}}, "hole_capture": {"reaction": "W_Si(0) + h⁺ → W_Si(+1)", "centre": "neutral", "energy_released_eV": {"HSE06": 1.76, "DD-r²SCAN": 1.82, "HISS": 1.97, "r²SCAN": 1.38}, "barrier_rests_on_an_extended_curve_in": "HSE06 and r²SCAN", "Marcus's_barrier_eV": {"HSE06": 1.71, "DD-r²SCAN": 1.75, "HISS": 1.87, "r²SCAN": 1.08}, "emitted_light_eV": {"HSE06": 1.45, "DD-r²SCAN": 1.49, "HISS": 1.61, "r²SCAN": 1.09}, "its_width_at_0_K_eV": {"HSE06": 0.39, "DD-r²SCAN": 0.4, "HISS": 0.42, "r²SCAN": 0.38}, "absorbed_light_that_frees_the_carrier_eV": {"HSE06": 2.07, "DD-r²SCAN": 2.14, "HISS": 2.32, "r²SCAN": 1.66}, "doubts_on_the_cross_section": "In HSE06 the capture releases over three times its relaxation energy, where one vibration gives far too little, and other routes usually take over. The coupling along the line is very weak, as it is where symmetry forbids it, so other vibrations, or a band just past the edge, may carry the capture.", "direct_multiphonon_cross_section_at_300_K_cm²": {"HSE06": "under 1e-24", "DD-r²SCAN": "under 1e-24", "HISS": "under 1e-24", "r²SCAN": "under 1e-24"}, "in_HSE06": {"coupling_eV_per_u½Å": 0.0001, "coupling_taken_at": "W_Si(+1)", "Sommerfeld_factor_at_300_K": 1.0}}, "agreement_between_methods": {"the_level_lies": {"in the gap's upper half": "HSE06, DD-r²SCAN, HISS and r²SCAN"}, "the_lower_barrier_on_the_curves_is": {"the electron's": "HSE06, DD-r²SCAN, HISS and r²SCAN"}, "the_electron's_capture_is": {"inverted": "HSE06, DD-r²SCAN, HISS and r²SCAN"}, "the_hole's_capture_is": {"inverted": "HSE06, DD-r²SCAN, HISS and r²SCAN"}, "range_of_λ_among_the_hybrids_as_percent_of_its_mean": 13}, "atoms_in_HSE06": {"orbital_that_takes_the_carrier": "By Löwdin's projections at x = 0.5 and one k-point, which can make like atoms differ, it has 68% on W1 (mostly d), and 2% on the half of the atoms that is furthest from the defect.", "bonds_and_near_distances_that_change_most_Å_from_+1_to_0": ["Si3–C4 1.915 → 1.873", "Si2–C1 1.915 → 1.873", "Si1–C2 1.915 → 1.873", "C3–Si4 1.915 → 1.873", "C4–W1 1.987 → 2.028", "C1–W1 1.987 → 2.028"], "columns": "atom | place at x = 0, in Å from the defect's middle | move to x = 1, in Å | moments at x = 0 and 1, in μB | Bader charges likewise", "nearest_atoms": ["W1 | 0.00 0.00 0.00 | 0.00 0.00 0.00 | 0.69 1.37 | 1.83 1.61", "C1 | -1.14 -1.17 1.14 | -0.03 0.00 0.03 | 0.02 0.04 | -2.44 -2.53", "C2 | 1.14 -1.17 -1.14 | 0.03 0.00 -0.03 | 0.02 0.04 | -2.44 -2.53", "C3 | 1.14 1.17 1.14 | 0.04 0.00 0.03 | 0.02 0.04 | -2.44 -2.53", "C4 | -1.14 1.17 -1.14 | -0.03 0.00 -0.03 | 0.02 0.04 | -2.44 -2.54", "Si1 | 2.20 0.01 -2.20 | 0.00 -0.01 0.00 | 0.01 0.03 | 2.84 2.85", "Si2 | -2.20 0.01 2.20 | 0.00 -0.01 0.00 | 0.01 0.03 | 2.84 2.85", "Si3 | -2.20 -0.01 -2.20 | 0.00 0.01 0.00 | 0.01 0.03 | 2.84 2.85", "Si4 | 2.20 -0.01 2.20 | 0.00 0.01 0.00 | 0.01 0.03 | 2.84 2.85"]}, "curves_in_HSE06": {"columns": "x | Q in u½Å | the cell's energy in eV above its own minimum, of W_Si(+1) | of W_Si(0). Brackets mark a point that the curve leaves out, as one charge's electrons are changing their state there or before it, and a dash one that wasn't obtained.", "points": ["-3.30 | -1.91 | 2.600 | –", "-2.43 | -1.40 | 1.402 | –", "-1.59 | -0.92 | 0.602 | (1.314)", "-0.77 | -0.45 | 0.141 | 0.694", "0.00 | 0.00 | 0.000 | 0.223", "0.25 | 0.14 | 0.015 | 0.126", "0.50 | 0.29 | 0.059 | 0.056", "0.75 | 0.43 | 0.132 | 0.014", "1.00 | 0.58 | 0.233 | 0.000", "1.79 | 1.04 | (0.676) | 0.141", "2.62 | 1.52 | – | 0.602", "3.47 | 2.01 | – | 1.403", "4.35 | 2.52 | – | 2.603"]}, "host_crystal": {"primitive_cell_Å": ["2.1783 -2.1783 0.0000", "-2.1783 0.0000 -2.1783", "2.1783 2.1783 0.0000"], "supercell_matrix": [[-3, 0, 3], [-3, 0, -3], [-3, -6, -3]], "nearest_image_Å": 13.1, "means_over_directions_in_r²SCAN": {"optical_permittivity": 6.55, "static_permittivity": 9.86, "mean_longitudinal_optical_phonon_meV": 121}, "masses_of_one_band_and_valley_in_HSE06": {"electron": {"density_of_states": 0.32, "harmonic_mean": 0.28}, "hole": {"density_of_states": 1.7, "harmonic_mean": 0.46}}}, "run_times": ["HSE06 relaxation and search for lower electronic states in our DFT code, 3 runs (216 atoms): 36 to 117 s each on one H100.", "HSE06 in our DFT code: both charges' relaxations, the points of both curves, and the searches for lower electronic states (216 atoms): 359 s on one H100.", "HSE06 relaxation of the perfect supercell, and band edges in the primitive cell, in our DFT code (216 atoms): 14 s on one H200.", "HSE06 electron–phonon couplings with the band edges in our DFT code (216 atoms): 225 s on one H100.", "DD-r²SCAN in our DFT code: both charges' relaxations, the points of both curves, and the searches for lower electronic states (216 atoms): 362 s on one H100.", "DD-r²SCAN relaxation of the perfect supercell, and band edges in the primitive cell, in our DFT code (216 atoms): 19 s on one H200.", "HISS in our DFT code: both charges' relaxations, the points of both curves, and the searches for lower electronic states (216 atoms): 363 s on one H100.", "HISS relaxation of the perfect supercell, and band edges in the primitive cell, in our DFT code (216 atoms): 27 s on one H200.", "r²SCAN in our DFT code: both charges' relaxations, the points of both curves, and the searches for lower electronic states (216 atoms): 1,621 s on 32 vCPUs (AMD EPYC 9755).", "r²SCAN relaxation of the perfect supercell, and band edges in the primitive cell, in our DFT code (216 atoms): 22 s on 32 vCPUs (AMD EPYC)."]}